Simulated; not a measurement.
{"formula": "MnPdF6", "space_group": "R-3", "property": "magnetic ground state among collinear orders", "method": {"name": "r²SCAN+U (U = 1.7 eV on Mn)", "program": "dft", "known_error": "On oxides and halides with a U in our tests, it told rightly whether a magnet has a net moment or is an antiferromagnet in 158 of 184, missed measured ordered moments by 0.3 μB on average, and gave an order to 10 of 11 that really have none. Its competing phases and elements may have used any of our builds. Put on one zero, their energies agreed within 0.13 meV per atom in nine of ten, but about one magnetic run in fifty ended in another state."}, "notes": ["The moments are spins alone, and a site's is that within a sphere whose radius is about 0.4 of its atom's shortest bond."], "caution": "Some of these results are doubtful; see the notes after them.", "values": {"magnetic_order": "antiferromagnetic", "kind_of_order_is_decided_in_this_method": false, "net_moment_μB_per_formula_unit": 0.0, "site_moments_μB": {"Mn": [2.55, -2.55], "Pd": [1.39, -1.39], "F": [0.05, -0.05]}, "list_of_orders": [{"order": "parallel spins", "energy_meV_per_magnetic_atom": 0}, {"order": "an order that has the ground state's share of opposed spins among its nearest pairs (spins opposed in half of the Mn–Pd pairs at 3.68 Å and 2/3 of the Mn–Mn pairs at 4.99 Å)", "energy_meV_per_magnetic_atom": 1.1}, {"order": "spins opposed in half of the Mn–Pd pairs at 3.68 Å and none of the Mn–Mn pairs at 4.99 Å", "energy_meV_per_magnetic_atom": 2.4}, {"order": "Mn opposed to Pd (spins opposed in all of the Mn–Pd pairs at 3.68 Å and none of the Mn–Mn pairs at 4.99 Å)", "energy_meV_per_magnetic_atom": 8.3}]}, "structure": {"cell": {"a": 4.992, "c": 13.768}, "sites": [["Mn", "3a", 0, 0, 0], ["Pd", "3b", 0, 0, 0.5], ["F", "18f", -0.0352, 0.3349, 0.2569]], "relaxed_in": "r²SCAN+U (U = 1.7 eV on Mn)", "starting_structure": "a calculated one, made by putting other elements into a structure from the Materials Project or the Crystallography Open Database and relaxing it with the learned potential PET-OMat"}, "ground_state": {"method": "r²SCAN+U", "program": "dft", "energy_above_hull_meV_per_atom": 0}, "notes_on_the_results": {"notes": ["The lowest orders lie so close that the rougher and the final runs rank them differently, so the kind of order isn't decided.", "By their coarse meshes of k-points, the list's energies can be several meV off.", "Spins are opposed in half of the Mn–Pd pairs at 3.68 Å and in 2/3 of the Mn–Mn pairs at 4.99 Å. The spins form (101) layers 2.1 Å apart, two up and two down.", "This is the lowest state found from 14 collinear starts and from another calculation's result. The list's distances and energies, per Mn or Pd atom, are from rougher runs with fewer k-points, on one structure close to the final one. With the two compared states relaxed and with the full k-points, this state lies 0.6 meV per Mn or Pd atom below parallel spins. The list leaves out further states.", "In its magnetic order, a distortion shifts atoms by up to 0.02 Å, which is averaged out in the structure that is given.", "The crystal has moments on Pd, which has no U, and in our tests on such compounds the gap in r²SCAN+U was typically a third of HSE06's.", "The search for the ground state also went on from the structure and moments of another calculation of this crystal, which had ended lower than its usual starts, and whose times aren't counted here. That calculation began from its own structure, in space group R-3, which may have been a measured one."]}}